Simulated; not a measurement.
{"material": "amorphous ZrO₂", "defect": "La in place of Zr", "method": "These results are calculated by density functional theory, in the hybrid HSE06 unless a key names another functional. The film is modelled by 6 periodic cells, with no surface, which were chosen from 12 for a low energy and a wide gap. First the learned potential PET-MAD-S 1.6 quenched them from the melt at about 70 K/ps, with springs to keep hot anions from pairing. r²SCAN then aged each by keeping whichever of over 100 local disturbances lowered it, and r²SCAN+rVV10 relaxed it to zero stress. Plain r²SCAN then relaxed its atoms once more. Each site is a random Zr atom of a cell. The film only relaxes about the defect, and isn't melted or annealed with it, so an impurity that was there during growth may be bonded otherwise. Our plane-wave PAW DFT code relaxed each charge at fixed volume and spin, first in r²SCAN (500 eV) from distorted starts and from the neighbouring charges' structures, and then in HSE06 (450 eV) from the best of those, at Γ. Spin–orbit coupling and zero-point motion are left out. Charged cells have Kumagai and Oba's correction, and vertical levels that of Gake et al., both in our own code, with the film's dielectric constants from perturbation theory in r²SCAN, at Γ in one to three of its cells.", "known_error": "In our tests, mostly on vacancies, H and main-group guests in oxides and nitrides, a site's thermodynamic level in HSE06 moved by 0.05 eV in VASP at the same structures (root mean square), by 0.2 in a cell four times as large, and by 0.2 with 60% more starts, which moved a mean of six sites by 0.1. Most hardly moved, and a few by 1 eV or more. Those starts moved HSE06's vertical levels by 0.4 eV, and formation energies in both HSE06 and r²SCAN by 0.2, apart from two sites in Si₃N₄. Where we compared them, HSE06's gaps of such cells lay from about 1.5 eV under measured ones (SiO₂ and AlN) to about 1 over (Nb₂O₅), so whether a level near an edge is in a real film's gap isn't settled.", "check_against_measurements": "In HSE06, eleven vertical levels in amorphous oxides were 0.9 eV from measured absorption, photoemission and detrapping energies (root mean square), which misses our bar of 0.6, though an absorption also has the attraction that these leave out. The error in a change was 1.2 eV, against 2.1 for predicting none. HSE06's thermodynamic levels in two silicate glasses failed against redox potentials in melts: under 80% of pairs were in order, and changes were worse than predicting none. A melt compensates each charge and these cells don't, and the errors follow the defect's charge, by about 1 eV for each unit.", "definitions": "A level is the Fermi level at which two relaxed charges are equal in energy, whatever barrier lies between them. A vertical level keeps the atoms of its first charge, and has no attraction between electron and hole. Each method's edges are its own highest filled and lowest empty levels of the same cell with nothing added. They can be tail states, and they and the film's own traps can lie on the miscoordinated atoms that a fast quench leaves. U is the level at which a charge gains an electron less that at which it loses one. It is given only at sites where every carrier is on or beside the defect, and the spin on the La changes in both steps with no bond between anions made or broken, so its mean needn't be the difference of the mean levels. A carrier counts as spread if under about half of it lies in a sphere of 15 atoms' volume. So small a cell can't hold a shallow, hydrogen-like state. A state with no unpaired electron is spin-restricted. Each method has its own state of each charge, which is the lowest that it found, except that one with a spread carrier has to be 0.7 eV lower to count, and one with a carrier trapped elsewhere 0.5 eV. Charges that weren't tried can be lower, as the film itself can trap further carriers. A bond is any contact within 0.45 Å of the covalent radii's sum that no third atom bridges at over 80°. Formation energies have the Fermi level at the method's own valence edge, and exchange atoms with double hcp La and ω-Zr. They leave out what the glass itself gained, where undoing the defect shows a gain. If the La held all the change, its formal valence would be the charge plus 4. An atom's spin or share is that in its Voronoi cell.", "charges_tried": ["0", "−1"], "site": "2 of 6", "place_angstrom": [10.63, 8.91, 2.32], "bonds_of_the_Zr_that_was_there_in_r2scan": "O at 1.99, O at 2.13, O at 2.17, O at 2.19, O at 2.22, O at 2.23, O at 2.23 Å", "the_host_cells_atoms_by_number_of_bonds_in_r2scan": {"O": {"2": 3, "3": 43, "4": 26}, "Zr": {"5": 1, "6": 15, "7": 16, "8": 4}}, "structure_before_relaxing_made_from_the_r2scan_host": {"lattice_angstrom": [[10.861, 0.151, -0.11], [0.15, 10.76, 0.045], [-0.113, 0.045, 11.464]], "positions_angstrom": {"O1": [0.73, 4.31, 7.29], "O2": [6.19, 6.11, 2.67], "O3": [8.78, 1.59, 7.95], "O4": [4.35, 8.71, 2.46], "O5": [4.2, 3.57, 3.59], "O6": [9.13, 3.8, 9.23], "O7": [7.6, 9.47, 9.8], "O8": [1.07, 7.69, 3.89], "O9": [5.86, 8.81, 6.15], "O10": [7.68, 1.45, 10.52], "O11": [7.83, 4.8, 4.19], "O12": [6.76, 4.52, 10.33], "O13": [4.13, 9.44, 11.27], "O14": [4.54, 1.29, 11.32], "O15": [1.92, 7.58, 10.97], "O16": [0.41, 2.26, 9.18], "O17": [2.06, 2.89, 0.31], "O18": [6.11, 3.83, 1.19], "O19": [1.89, 5.22, 5.14], "O20": [6.24, 3.5, 5.52], "O21": [0.19, 0.56, 0.43], "O22": [4.6, 7.07, 7.99], "O23": [7.41, 7.14, 4.8], "O24": [0.77, 10.2, 3.79], "O25": [3.66, 10.44, 4.67], "O26": [0.07, 10.2, 6.84], "O27": [3.08, 10.4, 7.68], "O28": [3.69, 4.33, 6.91], "O29": [3.76, 1.9, 5.94], "O30": [10.2, -0.07, 9.42], "O31": [2.92, 2.02, 8.66], "O32": [1.68, 2.32, 4.25], "O33": [6.6, 6.89, 9.81], "O34": [0.8, 1.76, 6.66], "O35": [5.22, 6.02, 5.3], "O36": [10.17, 5.62, 4.28], "O37": [10.24, 1.79, 2.98], "O38": [8.07, 9.63, 7.39], "O39": [2.84, 6.3, 2.16], "O40": [9.06, 10.29, 1.9], "O41": [8.75, 6.04, 10.92], "O42": [6.71, 9.46, 3.83], "O43": [2.85, 5.44, 9.22], "O44": [2.15, 10.86, 10.16], "O45": [7.63, 2.49, 3.04], "O46": [9.8, 7.99, 6.16], "O47": [0.65, 5.04, 10.47], "O48": [8.58, 4.92, 1.79], "O49": [0.96, 8.74, 9.03], "O50": [7.55, 6.92, 7.42], "O51": [1.6, 6.89, 7.17], "O52": [6.26, 4.65, 7.89], "O53": [5.37, 1.07, 2.92], "O54": [9.03, 4.99, 6.86], "O55": [10.57, 6.73, 1.85], "O56": [10.1, 6.87, 8.51], "O57": [10.09, 3.06, 0.39], "O58": [6.09, 0.96, 6.67], "O59": [9.24, 8.35, 3.64], "O60": [0.41, 4.04, 2.4], "O61": [6.71, 10.44, 1.16], "O62": [7.72, 7.58, 1.28], "O63": [10.16, 8.82, 0.2], "O64": [8.83, 10.87, 4.72], "O65": [4.8, 6.33, 11.43], "O66": [9.67, 2.81, 5.3], "O67": [4.3, 3.73, 10.22], "O68": [3.55, 7.81, 4.91], "O69": [1.77, 8.99, 1.58], "O70": [2.76, 0.76, 2.15], "O71": [5.67, 1.89, 8.96], "O72": [5.43, 10.08, 8.53], "Zr73": [6.92, 5.76, 0.53], "Zr74": [5.48, 7.71, 4.08], "Zr75": [2.1, 3.29, 6.04], "Zr76": [3.45, 6.35, 6.39], "Zr77": [9.7, 1.86, 10.3], "Zr78": [2.2, 3.52, 9.95], "Zr79": [5.98, 2.73, 10.94], "Zr80": [10.01, 8.99, 7.95], "Zr81": [4.66, 10.47, 6.44], "Zr82": [8.51, 6.56, 3.11], "Zr83": [-0.11, 6.03, 6.3], "Zr84": [7.44, 0.43, 2.96], "Zr85": [0.94, 1.93, 1.68], "Zr86": [8.24, 5.58, 8.99], "Zr87": [4.92, 5.52, 9.45], "Zr88": [8.14, 9.26, 0.3], "Zr89": [8.09, 9.03, 5.37], "Zr90": [9.41, 3.56, 3.41], "Zr91": [4.7, 10.61, 1.38], "Zr92": [6.38, 8.25, 8.31], "Zr93": [7.22, 0.53, 8.55], "Zr94": [1.25, 6.65, 9.27], "Zr95": [5.25, 2.88, 7.09], "Zr96": [7.05, 5.39, 6.02], "Zr97": [2.51, 9.1, 3.61], "Zr98": [10.33, 5.08, 0.46], "Zr99": [10.6, 0.93, 4.9], "Zr100": [3.9, 0.38, 9.58], "Zr101": [9.94, 3.18, 7.4], "Zr102": [0.9, 9.53, 11.03], "Zr103": [3.56, 7.54, 0.77], "Zr104": [1.12, 0.43, 8.23], "Zr105": [6.09, 3.96, 3.24], "Zr106": [1.28, 5.77, 3.23], "Zr107": [3.61, 1.68, 3.81], "La108": [10.63, 8.91, 2.32]}}, "gap_in_hse06_ev": 5.35, "gap_in_r2scan_ev": 4.2, "levels": [{"charges": "0/−1", "above_valence_edge_in_hse06_ev": 0.86, "below_conduction_edge_in_hse06_ev": 4.49, "above_valence_edge_in_r2scan_ev": 0.46, "notes_on_hse06": ["Here the spin changes on the atoms beside the La, and hardly on the La itself."]}], "vertical_levels": [{"from_charge": "0", "to_charge": "−1", "above_valence_edge_in_hse06_ev": 2.58, "below_conduction_edge_in_hse06_ev": 2.77}], "states_in_hse06": [{"charge": "0", "unpaired_electrons": 1, "carriers": "on or beside the defect", "lowest_of_the_charges_tried_at_fermi_levels": "below 0.86 eV", "formation_energy_in_r2scan_ev": 3.11, "bonds_of_the_added_La": "O at 2.24, O at 2.26, O at 2.41, O at 2.43, O at 2.48, O at 2.66, O at 2.73, O at 2.77, O at 3.10 Å", "atoms_with_most_spin": [{"atom": "O8", "spin": 0.84, "from_the_added_atom_angstrom": 3.1, "bonds": "Zr at 2.22, Zr at 2.23, Zr at 2.68, La at 3.10 Å"}], "other_minima": [{"uncorrected_energy_over_this_in_hse06_ev": -0.31, "unpaired_electrons": 1, "carriers": "some trapped elsewhere in the film"}, {"uncorrected_energy_over_this_in_hse06_ev": -0.11, "unpaired_electrons": 1, "carriers": "some trapped elsewhere in the film"}, {"uncorrected_energy_over_this_in_hse06_ev": 0.06, "unpaired_electrons": 1, "carriers": "some trapped elsewhere in the film"}], "unpaired_electrons_tried_in_either_method": [1], "starts": {"HSE06": 5, "r²SCAN": 9}, "largest_force_ev_per_angstrom": 0.033, "relaxed_positions_of_atoms_that_moved_over_0.15_angstrom": {"O5": [4.35, 3.53, 3.55], "O7": [7.87, 9.38, 9.57], "O8": [1.11, 7.54, 4.31], "O9": [5.67, 8.76, 6.17], "O13": [3.96, 9.38, 11.27], "O24": [1.14, 10.29, 4.3], "O25": [3.88, 10.43, 4.57], "O26": [-0.13, 10.27, 6.97], "O32": [1.82, 2.55, 4.26], "O37": [10.41, 1.65, 3.04], "O38": [8.01, 9.7, 7.21], "O40": [8.71, 10.69, 1.47], "O46": [9.85, 7.98, 6.33], "O53": [5.33, 1.07, 2.75], "O55": [10.65, 6.54, 1.85], "O56": [10.0, 6.94, 8.71], "O59": [9.47, 8.25, 3.7], "O61": [6.46, 10.06, 1.16], "O63": [10.08, 8.92, 0.1], "O64": [8.96, 10.76, 4.45], "O69": [1.89, 9.04, 1.7], "Zr80": [9.78, 8.99, 8.19], "Zr82": [8.66, 6.53, 3.07], "Zr84": [7.22, 0.36, 2.85], "Zr88": [8.08, 9.2, 0.18], "Zr89": [8.31, 8.98, 5.29], "Zr91": [4.55, 10.55, 1.3], "Zr99": [10.58, 0.91, 5.1], "Zr106": [1.24, 5.62, 3.2], "La108": [10.53, 9.77, 2.4]}}, {"charge": "−1", "unpaired_electrons": 0, "lowest_of_the_charges_tried_at_fermi_levels": "above 0.86 eV", "formation_energy_in_r2scan_ev": 3.58, "correction_included_in_hse06_ev": 0.0, "bonds_of_the_added_La": "O at 2.19, O at 2.30, O at 2.43, O at 2.48, O at 2.48, O at 2.58, O at 2.89, O at 2.91, O at 3.02, O at 3.05 Å", "unpaired_electrons_tried_in_either_method": [0], "starts": {"HSE06": 2, "r²SCAN": 8}, "largest_force_ev_per_angstrom": 0.013, "relaxed_positions_of_atoms_that_moved_over_0.15_angstrom": {"O24": [1.15, 10.37, 4.19], "O25": [3.89, 10.45, 4.58], "O32": [1.79, 2.52, 4.25], "O37": [10.36, 1.7, 3.03], "O40": [8.77, 10.63, 1.58], "O53": [5.33, 1.11, 2.76], "O61": [6.48, 10.15, 1.21], "O63": [10.07, 8.92, 0.07], "O64": [8.91, 10.78, 4.59], "O69": [1.99, 9.09, 1.59], "Zr84": [7.26, 0.38, 2.88], "Zr91": [4.54, 10.57, 1.33], "La108": [10.57, 9.48, 2.43]}}]}